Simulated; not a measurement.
{"formula": "La3Sn", "space_group": "I4/mmm", "property": "magnetic ground state among collinear orders", "method": {"name": "r²SCAN", "program": "dft", "known_error": "On metals with no moment on V to Ni or in an f shell in our tests, it told rightly whether a magnet has a net moment or is an antiferromagnet in 4 of 7, gave moments to 7 of 18 that have no magnetic order, and made weak magnets' moments several times too large. Its competing phases and elements may have used any of our builds. Put on one zero, their energies agreed within 0.13 meV per atom in nine of ten, but about one magnetic run in fifty ended in another state."}, "notes": ["The moments are spins alone, and a site's is that within a sphere whose radius is about 0.4 of its atom's shortest bond.", "A label such as La1 counts that element's sites, in the structure's order.", "The values with spin–orbit coupling rest on a further run, with no atom moved and the spins started along c. All the others leave it out."], "caution": "Some of these results are doubtful; see the notes after them.", "values": {"magnetic_order": "antiferromagnetic", "kind_of_order_is_decided_in_this_method": true, "net_moment_μB_per_formula_unit": 0.0, "site_moments_μB": {"La1": [0.28, -0.28], "Sn": [0.03, -0.03]}, "with_spin_orbit": {"sizes_of_spin_moments_μB": {"La": {"from": 0.0, "to": 0.19}}}, "without_it_on_the_same_k_points": {"sizes_of_spin_moments_μB": {"La": {"from": 0.0, "to": 0.19}}}, "list_of_orders": [{"order": "the ground state's order (spins opposed in all of the La1–La1 pairs at 6.30 Å)", "energy_meV_per_magnetic_atom": -7.5}, {"order": "parallel spins (0.1 μB on La)", "energy_meV_per_magnetic_atom": 0}]}, "structure": {"cell": {"a": 4.96, "c": 10.464}, "sites": [["La", "2a", 0, 0, 0], ["La", "4d", 0, 0.5, 0.25], ["Sn", "2b", 0, 0, 0.5]], "relaxed_in": "r²SCAN", "starting_structure": "a calculated one from the Alexandria database"}, "ground_state": {"method": "r²SCAN", "program": "dft", "energy_above_hull_meV_per_atom": 39}, "notes_on_the_results": {"notes": ["By their coarse meshes of k-points, the list's energies can be several meV off.", "The crystal lies 39 meV per atom above another structure of this formula, one from the Materials Project in space group Pm-3m.", "Spins are parallel out to 4.96 Å, and opposed in all of the La1–La1 pairs at 6.30 Å and in none at 7.01 Å. The spins form alternating (001) layers, 5.2 Å apart. DFT often gives a metal weak moments that the real one lacks, so this one's may not be real.", "This is the lowest state found from eight collinear starts. The list's distances and energies, per magnetic atom, are from rougher runs with fewer k-points, on the structure relaxed from parallel spins. With the full k-points, and relaxed only where that promised a gain, this state lies 15.5 meV per magnetic atom below the state without moments. Relaxing this order promised next to no gain, so its structure is the one to which the parallel start relaxed. The atoms that count as magnetic here are 1/3 of the La."]}}